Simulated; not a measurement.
{"formula": "HgCdTeS", "space_group": "R3m", "property": "Bader charges", "method": {"name": "r²SCAN+rVV10, with Bader's analysis of the density", "program": "our DFT code", "known_error": "In our tests on over 100 crystals, our DFT code's and VASP's mean charges of an element differed by 0.01 e in the median, and by about 0.3 e at most, in perchlorates, where our DFT code's match a calculation with all the electrons."}, "notes": ["A Bader charge is not an oxidation state: in a salt it's usually smaller, and in an alloy it also counts how the atoms share the space.", "Our own script averages the atoms' charges, and gives any maximum of the density on a bond between two like atoms of a non-metal or metalloid to those atoms.", "Electrons between the atoms, as in an electride, count as an atom's unless the density has a maximum there.", "The values leave out spin–orbit coupling."], "caution": "The crystal's structure or ground state is in some doubt; see the notes after the results.", "structure": {"cell": {"a": 4.377, "c": 21.51}, "sites": [["Hg", "3a", 0, 0, 0], ["Cd", "3a", 0, 0, 0.482], ["Te", "3a", 0, 0, 0.6137], ["S", "3a", 0, 0, 0.1185]], "relaxed_in": "r²SCAN+rVV10", "starting_structure": "a calculated one from the Alexandria database"}, "values": {"mean_charges_e": {"Hg": 0.24, "Cd": 0.88, "Te": -0.28, "S": -0.84}, "mean_basin_volumes_Å3": {"Hg": 27.3, "Cd": 22.7, "Te": 38.2, "S": 30.7}}, "ground_state": {"method": "r²SCAN+rVV10", "program": "our DFT code", "energy_above_hull_meV_per_atom": 85, "magnetic_order": "none"}, "notes_on_the_results": {"notes": ["The remaining notes are on the crystal's structure and ground state.", "The ground state's bands, in r²SCAN+rVV10, touch or overlap only slightly, and that functional can close a real gap."]}, "run_times": {"this_property": ["Our DFT code, r²SCAN+rVV10 single point with Bader charges (4 atoms, 2,048 k-points): 30 s on 4 vCPUs (AMD EPYC)."]}}